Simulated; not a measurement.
{"formula": "Ac2Au3Al4Sn", "space_group": "P-4m2", "property": "optical response and colour of a metal", "method": {"name": "r²SCAN", "program": "dft", "known_error": "In our tests on 21 metals, its reflectance near 633 nm missed the measured one by 4 percentage points in the median, but by 19 to 28 in copper, TiN and AuAl₂, and in an earlier test by 38 in VN."}, "notes": ["The spectrum is that of independent particles, without local fields or spin–orbit coupling. The free electrons' damping isn't calculated, but taken as 0.1 eV. The transitions between bands are smeared by 0.1 eV, and their lifetimes, which would smooth peaks and dips, are left out.", "A reflectance is a flat surface's at normal incidence, and the colour is that of its mirror reflection in daylight. They and ε are means over polarisations. The film is free-standing and has that mean ε, and the sunlight is AM1.5G. The sphere is far smaller than the wavelength, and a value for a range is a mean over photon energy.", "r²SCAN puts the filled d bands of Au too high, so any transitions from them begin too low, in a true metal by some tenths of an eV.", "The lowest plasmon is taken as the first energy at which ε₁ rises through zero with an ε₂ under 2, or under 5 if that zero is sharp. The strongest peak of energy loss can lie far higher. Over 8 eV ε₁ often grazes zero, so the plasmon can be many eV wide, and another zero could have counted. Its energy hasn't been tested against measurement."], "structure": {"cell": {"a": 4.552, "c": 10.817}, "sites": [["Ac", "2g", 0, 0.5, 0.2559], ["Au", "1a", 0, 0, 0], ["Au", "2g", 0, 0.5, 0.6226], ["Al", "1c", 0.5, 0.5, 0.5], ["Al", "1d", 0, 0, 0.5], ["Al", "2g", 0, 0.5, 0.8577], ["Sn", "1b", 0.5, 0.5, 0]], "relaxed_in": "r²SCAN", "starting_structure": "a calculated one from the Alexandria database"}, "values": {"unscreened_plasma_energy_of_free_electrons_eV": 4.43, "least_unscreened_plasma_energy_over_polarisations_eV": 2.84, "polarisation_of_plasmon_and_onset": "across c", "lowest_plasmon_eV": 12.84, "interband_onset_eV": null, "reflectance_percent": {"450 nm": 52, "550 nm": 52, "633 nm": 52, "650 nm": 53}, "permittivity_at_633_nm": {"ε1": 0.32, "ε2": 18}, "interband_ε2": {"0.5 eV": 64, "0.75 eV": 34, "1 eV": 26, "1.25 eV": 18, "1.5 eV": 17, "2 eV": 18, "3 eV": 18, "5 eV": 6.0}, "colour_CIELAB": {"L*": 77, "a*": 0, "b*": -1, "C*": 1}, "sunlight_absorbed_by_an_opaque_piece_percent": 42, "daylight_through_a_10_nm_film_percent": 24, "width_of_hyperbolic_range_eV": 0.0, "absorption_of_a_small_sphere_in_water_um2_per_um3": {"400 to 700 nm": 14, "700 to 1350 nm": 6.5}, "mean_interband_ε2_from_800_to_2500_nm": 29}, "ground_state": {"method": "r²SCAN", "program": "dft", "energy_above_hull_meV_per_atom": 3, "magnetic_order": "none"}, "notes_on_the_results": {"notes": ["The free electrons' plasma energy is 4.43 eV (5.0 across c and 2.8 along c). The plasmon is given for light polarised across c, where the crystal conducts best. That polarisation's ε₁ first rises through zero at 1.45 eV, but with an ε₂ of 17 that is too damped to count as a plasmon. The lowest zero that is sharp, or has little loss, is the plasmon at 12.84 eV.", "Up to 8 eV, the mean ε₂ of the transitions between bands has a local peak of 21 at 1.7 eV. For light polarised across c, the ε₂ of the transitions between bands is already over 1 at 0.3 eV, the lowest energy that is looked at, so no onset is given. A clear window, in which it stays under 1 just above the plasmon, is looked for only where the plasmon lies under 5 eV.", "At 633 nm, by axis, ε is −0.60 + 18i across c and 2.2 + 19i along c.", "Between 0.5 and 5 eV, a small sphere of it in water absorbs with its most prominent peak at 1.40 eV, where its cross-section for each volume is 9.1 μm² per μm³ and ε is −0.55 + 16i for the polarisation that absorbs most. By 5 eV that cross-section has risen further, to 89. The sphere's plasmon needs ε₁ near −3.5 and a small ε₂.", "From 2.24 eV to 3.02 eV, ε₁ is negative for one polarisation and positive for another, and that is the widest of several such stretches. But to count as hyperbolic it has to be larger in size than ε₂ in both, and no such range is 0.05 eV wide. Within that stretch it comes nearest at 2.84 eV, where ε is −2.3 + 19i across c and 2.1 + 17i along c."]}, "run_times": {"this_property": ["r²SCAN single point with independent-particle optics (10 atoms, 256 k-points, 88 empty bands, k·p interpolation between the k-points): 34 min on 4 vCPUs (Intel Xeon)."]}}